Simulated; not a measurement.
{"formula": "IrAuSn4", "space_group": "P4/mmm", "property": "electric field gradients and quadrupole couplings", "method": {"name": "r²SCAN", "program": "dft", "known_error": "These runs use's own PAW data, which differ from the ground state's."}, "notes": ["The gradients are for atoms at rest. Vzz is the tensor's principal value of largest size. A coupling is the size of eQVzz/h, for the isotope's tabulated quadrupole moment Q (Stone, IAEA, INDC(NDS)-0833, 2021).", "Spin–orbit coupling is left out, which can move the gradients at and beside Ir, Au and Sn. In our tests it moved some heavy elements' by next to nothing, and Bi's in Bi₂Se₃ by over half.", "The remaining notes are on the crystal's structure and ground state.", "r²SCAN puts grey tin, the reference for Sn, about 0.1 eV per atom too far below white tin, the metal (against the real difference in Mehl et al., arXiv:2010.07168). So a metal's formation energy can be about 0.1 eV too high for each Sn atom, as our fit to measured intermetallics also finds, with a wide scatter. That changes its energy above the hull only where elemental Sn is a competing phase."], "caution": "Some of these results are doubtful; see the notes after them.", "values": {"sites": {"Ir": {"Vzz_1e21_V_per_m2": 3.02, "asymmetry": 0.0, "isotope": "191Ir", "quadrupole_coupling_size_MHz": 59.6, "highest_NQR_line_MHz": 29.8}, "Au": {"Vzz_1e21_V_per_m2": -2.22, "asymmetry": 0.0, "Vzz_axis": "along c", "isotope": "197Au", "quadrupole_coupling_size_MHz": 29.4, "highest_NQR_line_MHz": 14.7}, "Sn": {"Vzz_1e21_V_per_m2": 11.1, "asymmetry": 0.98}}}, "structure": {"cell": {"a": 4.603, "c": 6.552}, "sites": [["Ir", "1a", 0, 0, 0], ["Au", "1d", 0.5, 0.5, 0.5], ["Sn", "4i", 0, 0.5, 0.2382]], "relaxed_in": "r²SCAN", "starting_structure": "a calculated one from the Alexandria database"}, "ground_state": {"method": "r²SCAN", "program": "dft", "energy_above_hull_meV_per_atom": 27, "magnetic_order": "none"}, "notes_on_the_results": {"notes": ["By Löwdin's projections in the DFT code, Au's d orbitals hold 9.57 electrons, and dxy + dx²−y² − (dxz + dyz)/2 − dz² is +0.02, with z along the axis of Vzz. These counts move charge from anions to cations, so they compare only between sites with like neighbours, and to about 0.03 electron. A positive imbalance makes Vzz more positive, but uneven p orbitals, which aren't counted, often outweigh it.", "The gradient at Au is less sure than the known error says. Those of linear gold(I) were 11 to 38% too small, and those of square-planar gold(III) up to 1.9 mm/s off, most of all where the measured one is near zero.", "The gradient at Ir is less sure than the known error says.", "At Ir and Sn, a coarser mesh of k-points may change the gradient by up to a quarter, or by 0.04 × 10²¹ V/m² where it is small.", "Where the asymmetry is near 1, Vzz's sign and axis say little."]}, "run_times": {"this_property": ["r²SCAN single point with electric field gradients (6 atoms, 2,916 k-points): 41 s on 4 vCPUs (Intel Xeon).", "r²SCAN single point with electric field gradients on a coarser k-mesh as a check (6 atoms, 1,372 k-points): 30 s on 4 vCPUs (Intel Xeon).", "r²SCAN single point (6 atoms, 640 k-points): 15 s on 4 vCPUs (AMD EPYC).", "Together these used 5.7 vCPU-minutes."]}}